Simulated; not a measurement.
{"formula": "Ag3InF6", "space_group": "R-3c", "property": "elastic stiffness", "method": {"name": "r²SCAN, from the stresses under strains of about 1% with the atoms relaxed, at 0 K", "program": "dft", "known_error": "In our tests of r²SCAN on semiconductors and insulators without moments, the bulk modulus was typically 6% from the measured one (167 crystals), and the shear modulus 4%, mostly too high (57)."}, "notes": ["The constants are the independent ones, in Voigt's notation, with x along a and y in the plane of a and b.", "The remaining notes are on the crystal's structure and ground state.", "r²SCAN puts Cu's and Ag's filled d levels too high, so such a compound's gap is typically 1 to 2 eV too narrow, and can close."], "caution": "The crystal's structure or ground state is in some doubt; see the notes after the results.", "values": {"bulk_modulus_GPa": null, "shear_modulus_GPa": null, "young_modulus_GPa": null, "poisson_ratio": null, "elastically_stable": false, "elastic_constants_GPa": {"C11": 75.6, "C12": 50.2, "C13": 34.8, "C33": 44.1, "C44": -4.2, "C14": -0.4}, "density_g_per_cm3": 5.83}, "structure": {"cell": {"a": 9.885, "c": 11.157}, "sites": [["Ag", "18e", 0.2243, 0, 0.25], ["In", "6b", 0, 0, 0], ["F", "36f", -0.0033, 0.1652, 0.6138]], "relaxed_in": "r²SCAN", "starting_structure": "a calculated one from the Open Quantum Materials Database"}, "ground_state": {"method": "r²SCAN", "program": "dft", "energy_above_hull_meV_per_atom": 33, "magnetic_order": "none"}, "notes_on_the_results": {"notes": ["The crystal is mechanically unstable, and has no moduli: the strain ε₄ lowers its energy.", "The remaining notes are on the crystal's structure and ground state.", "Another structure of this formula, one from the Materials Project in space group P2_1/c, lies 20 meV per atom below the crystal."]}, "run_times": {"this_property": ["r²SCAN relaxation in a fixed cell for the elastic constants, 5 runs (20 atoms, 54 k-points): from 8 s (2 steps) to 22 s (4 steps) on 16 vCPUs (AMD EPYC), summing to 79 s."]}}